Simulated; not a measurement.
{"material": "amorphous SiO₂/largely crystalline HfO₂ with an oxide layer of 50% Ac and 50% Tl, at 3.6×10¹⁴ cations/cm²", "family": "thinner and thicker dipole layers between amorphous silica and largely crystalline hafnia", "design": {"dopant": "Ac", "codopant": "Tl", "share": 50, "cations": 4}, "added_cations_1e14_per_cm2": {"Ac": 1.81, "Tl": 1.81}, "method": "Learned potentials made this structure. NEP89 quenched the two films, and PET-MAD relaxed them, and then, with every mass set to 25 u, melted the middle of the stack at 5000 K, held it at 3200 K for 4.5 ps, cooled it to 1400 K in 9 ps and then to 100 K, and relaxed it. r²SCAN at 500 eV (PAW, Γ point, dipole correction) then relaxed it for up to 12 steps, towards 0.12 eV/Å. Atoms tagged 0 stayed where the potentials put them, and those tagged 2 moved as one body. The undoped stacks' and crystalline oxides' values were calculated beforehand in the DFT code, with the same PAW files. A threshold shift is the vacuum step of a blank, which is the same stack with a layer of HfO₂, less this stack's. The blank's layer has as many cations as this one. What HSE06 adds to the blank is taken from a blank with eight. No cell was tested for whether bonds still join the silica to the hafnia.", "check_against_measurements": "At this dose the method failed its check. With La, Al and Y, mean shifts from the blank were 0.165 V off, where predicting no shift gives 0.166, though the three came out in the measured order. From the stack with no layer, which wasn't the check's zero, they were 0.05 V off. The measured values were interpolated or scaled from other doses, and the other elements and quantities are unchecked at this one. No measured shift was compared for Ac. No measured shift was compared for Tl.", "limits": "There is no silicon channel, gate metal or fixed charge, and the layer was put at the interface by hand. The potentials have no explicit long-range electrostatics. PET-MAD's energies favour large dipoles more than r²SCAN's do, so it probably exaggerates differences between layers. The slab's free faces can set its gap. The melt's height is fixed by an assumed volume for each oxide, which the added thickness mostly repeats.", "note": "This is one small glass. Its step scatters from glass to glass by 0.6 to 1.2 V, depending on the layer, so only the mean of many is a prediction. A state's shares are as the DFT code divides it among the atoms, and another division would give other shares.", "zero_of_the_shifts": "The blank only adds HfO₂ to HfO₂, which should shift nothing, yet its vacuum step lies 0.21 ± 0.05 V from that of the stack with no layer, for an unknown cause. So the zero of these shifts is unsure by about that much, and those from the blank were mostly more negative than the measured ones.", "threshold_shift_of_all_cells_V": {"mean": -0.551, "standard_error": 0.073, "cells": 127, "mean_from_the_stack_with_no_layer": -0.332}, "r2SCAN": {"vacuum_step_hafnia_less_silica_eV": -0.265, "slab_gap_eV": 4.03, "highest_filled_state_shares": {"O": 0.88, "Si": 0.0, "Hf": 0.04, "Tl": 0.07, "Ac": 0.01}, "lowest_empty_state_shares": {"O": 0.58, "Si": 0.36, "Hf": 0.01, "Tl": 0.05, "Ac": 0.0}, "threshold_shift_V": -1.306, "largest_force_left_eV_per_angstrom": 0.098, "dopants": {"Ac": {"effective_coordination_number": 6.53, "oxygen_bond_angstrom": 2.574, "share_of_its_oxygens_on_Si": 0.14, "share_of_its_oxygens_on_Hf": 0.93}, "Tl": {"effective_coordination_number": 2.63, "oxygen_bond_angstrom": 2.731, "share_of_its_oxygens_on_Si": 0.62, "share_of_its_oxygens_on_Hf": 0.62}}, "Si_O_Si_bridges": 42, "oxygens_on_one_Si": 11, "O_O_bonds": 0}, "structure_from_the_learned_potentials": {"cell_angstrom": [10.5, 10.5, 28.0], "elements": "O O O O O Si Si O O O O O O O Si O O Si O O O Si Si Si Si O O Si O O O Si O Si O O O O O O O Si O O O Si O Si O O Si Si O O Si O Si O O Si Si O O O Si O Si O O Si O Si Hf Hf Hf Hf Hf O O O O Hf O O Hf O Hf Hf Hf O O O O Hf O Hf O O O O O O O O O O O O O O O Hf Hf O Hf O Hf O O O Hf O Hf O O O O Hf O Hf O Hf Hf Hf O O O O O O O O O Hf Tl O O O Ac O Ac Tl", "tags": "11101111001111100001111010001011000001101101100001000001001011000110000121212121212221212211122211122221221121121221221211112211111121221221221111111111", "positions_angstrom": [[3.451, 7.876, 13.013], [2.398, 8.584, 10.746], [2.095, 4.672, 10.054], [6.349, 4.383, 5.744], [6.911, 8.906, 9.384], [3.792, 8.171, 11.476], [1.674, 4.022, 11.485], [4.942, 9.279, 11.165], [3.03, 7.819, 6.097], [0.044, 4.913, 8.475], [9.774, 9.569, 10.384], [8.04, 4.221, 11.638], [7.298, 10.078, 11.933], [5.622, 4.881, 11.297], [3.832, 0.947, 13.745], [4.617, 9.996, 6.265], [5.6, 1.878, 5.751], [1.66, 4.864, 8.531], [2.139, 3.711, 7.499], [4.257, 6.838, 10.698], [6.706, 7.416, 11.507], [6.576, 3.599, 11.312], [2.5, 9.323, 9.316], [7.954, 4.515, 6.009], [5.792, 6.339, 10.664], [3.749, 8.804, 8.446], [10.024, 2.492, 7.43], [2.183, 3.877, 5.878], [6.631, 2.904, 9.84], [4.959, 3.397, 7.824], [0.486, 0.933, 16.413], [9.304, 3.218, 11.437], [3.728, 3.622, 5.448], [8.817, 10.15, 6.145], [9.662, 0.844, 5.413], [1.021, 2.878, 5.283], [1.15, 9.013, 8.443], [6.12, 2.557, 12.437], [6.386, 6.347, 9.155], [2.187, 6.271, 7.936], [0.096, 4.09, 11.869], [3.043, 1.388, 10.843], [5.723, 0.973, 8.223], [3.905, 2.541, 13.973], [2.469, 0.398, 9.681], [6.803, 7.678, 8.295], [1.872, 5.429, 5.469], [10.202, 9.527, 8.927], [5.679, 7.827, 7.126], [3.407, 0.599, 12.212], [5.149, 3.364, 6.196], [10.038, 2.383, 5.802], [9.385, 9.998, 7.646], [8.171, 4.303, 7.624], [5.798, 0.552, 6.641], [4.23, 2.179, 10.107], [9.48, 3.697, 8.372], [8.848, 3.365, 5.262], [8.97, 1.914, 12.353], [4.233, 8.568, 6.931], [6.554, 8.989, 11.019], [9.389, 2.968, 9.82], [7.244, 10.468, 6.261], [8.555, 5.945, 5.492], [9.135, 7.288, 6.211], [1.917, 2.431, 11.312], [5.377, 2.357, 8.99], [8.223, 7.359, 7.57], [0.26, 7.228, 6.389], [1.817, 6.752, 6.424], [8.934, 8.699, 5.41], [1.884, 1.519, 15.875], [0.994, 1.358, 22.301], [5.195, 3.601, 14.917], [3.588, 3.108, 21.216], [8.788, 8.338, 18.277], [8.837, 6.608, 21.193], [4.73, 8.584, 16.796], [2.472, 4.857, 20.921], [4.901, 5.47, 14.318], [7.717, 4.859, 20.909], [2.351, 3.848, 17.425], [4.959, 3.112, 22.69], [7.401, 10.102, 22.727], [6.253, 1.356, 22.313], [9.182, 10.152, 19.009], [3.589, 6.61, 21.214], [7.298, 1.125, 13.253], [8.835, 10.108, 21.192], [2.146, 3.106, 22.738], [8.945, 6.459, 19.051], [2.931, 1.58, 17.22], [4.409, 4.085, 16.746], [6.254, 4.858, 22.31], [10.203, 3.108, 22.668], [0.998, 4.855, 22.303], [6.206, 2.952, 18.538], [7.265, 8.923, 17.317], [9.117, 4.239, 16.756], [4.998, 1.364, 20.731], [4.999, 8.358, 20.73], [7.402, 6.608, 22.724], [2.144, 6.608, 22.73], [3.721, 10.285, 19.127], [7.718, 8.357, 20.906], [10.246, 1.361, 20.712], [6.365, 7.965, 14.819], [3.668, 3.302, 19.058], [10.246, 8.362, 20.713], [1.167, 5.528, 17.537], [3.221, 6.631, 15.898], [6.255, 8.355, 22.308], [5.299, 6.789, 15.902], [7.402, 3.109, 22.726], [0.998, 8.359, 22.301], [3.894, 6.432, 19.016], [3.587, 10.111, 21.213], [4.958, 10.111, 22.685], [5.804, 0.82, 17.029], [2.143, 10.109, 22.734], [6.318, 9.727, 15.762], [6.274, 5.918, 17.376], [3.818, 8.358, 18.479], [2.008, 8.594, 17.802], [10.204, 6.609, 22.668], [4.958, 6.61, 22.69], [1.783, 3.134, 15.649], [1.256, 7.217, 16.501], [2.566, 0.555, 14.735], [5.314, 4.712, 18.612], [0.913, 3.094, 18.494], [2.836, 6.242, 13.894], [8.835, 3.109, 21.193], [9.908, 4.644, 18.501], [2.47, 1.36, 20.918], [10.246, 4.856, 20.715], [7.872, 0.257, 14.966], [2.473, 8.362, 20.92], [4.996, 4.863, 20.73], [8.855, 3.106, 19.138], [10.202, 10.114, 22.667], [7.717, 1.357, 20.915], [1.047, 6.803, 14.543], [4.695, 1.534, 18.457], [8.841, 5.546, 14.704], [2.469, 4.792, 12.628], [9.992, 8.037, 16.795], [6.982, 2.838, 14.983], [8.168, 2.05, 17.037], [5.282, 0.298, 14.115], [0.966, 0.522, 18.711], [10.382, 9.562, 12.775]]}, "structure_after_r2SCAN": {"cell_angstrom": [10.5, 10.5, 28.0], "elements": "O O O O O Si Si O O O O O O O Si O O Si O O O Si Si Si Si O O Si O O O Si O Si O O O O O O O Si O O O Si O Si O O Si Si O O Si O Si O O Si Si O O O Si O Si O O Si O Si Hf Hf Hf Hf Hf O O O O Hf O O Hf O Hf Hf Hf O O O O Hf O Hf O O O O O O O O O O O O O O O Hf Hf O Hf O Hf O O O Hf O Hf O O O O Hf O Hf O Hf Hf Hf O O O O O O O O O Hf Tl O O O Ac O Ac Tl", "tags": "11101111001111100001111010001011000001101101100001000001001011000110000121212121212221212211122211122221221121121221221211112211111121221221221111111111", "positions_angstrom": [[3.568, 7.825, 12.98], [2.42, 8.57, 10.742], [2.119, 4.628, 10.035], [6.349, 4.383, 5.744], [6.933, 8.916, 9.339], [3.831, 8.147, 11.437], [1.73, 3.952, 11.463], [4.97, 9.249, 11.086], [3.03, 7.819, 6.097], [0.044, 4.913, 8.475], [9.816, 9.577, 10.394], [8.096, 4.22, 11.613], [7.341, 10.093, 11.816], [5.662, 4.864, 11.236], [4.003, 0.772, 13.665], [4.617, 9.996, 6.265], [5.6, 1.878, 5.751], [1.66, 4.864, 8.531], [2.139, 3.711, 7.499], [4.268, 6.806, 10.649], [6.726, 7.408, 11.452], [6.629, 3.6, 11.305], [2.499, 9.312, 9.315], [7.954, 4.515, 6.009], [5.811, 6.327, 10.628], [3.749, 8.804, 8.446], [10.024, 2.492, 7.43], [2.183, 3.877, 5.878], [6.655, 2.86, 9.852], [4.959, 3.397, 7.824], [0.736, 0.719, 16.303], [9.367, 3.226, 11.417], [3.728, 3.622, 5.448], [8.817, 10.15, 6.145], [9.662, 0.844, 5.413], [1.021, 2.878, 5.283], [1.15, 9.013, 8.443], [6.191, 2.609, 12.486], [6.398, 6.332, 9.118], [2.187, 6.271, 7.936], [0.158, 4.102, 11.844], [3.068, 1.358, 10.811], [5.723, 0.973, 8.223], [4.061, 2.349, 13.974], [2.491, 0.388, 9.64], [6.803, 7.678, 8.295], [1.872, 5.429, 5.469], [10.202, 9.527, 8.927], [5.679, 7.827, 7.126], [3.519, 0.546, 12.126], [5.149, 3.364, 6.196], [10.038, 2.383, 5.802], [9.385, 9.998, 7.646], [8.171, 4.303, 7.624], [5.798, 0.552, 6.641], [4.228, 2.203, 10.092], [9.48, 3.697, 8.372], [8.848, 3.365, 5.262], [9.076, 1.903, 12.302], [4.233, 8.568, 6.931], [6.582, 8.983, 10.969], [9.416, 2.964, 9.806], [7.244, 10.468, 6.261], [8.555, 5.945, 5.492], [9.135, 7.288, 6.211], [1.901, 2.351, 11.282], [5.388, 2.358, 8.993], [8.223, 7.359, 7.57], [0.26, 7.228, 6.389], [1.817, 6.752, 6.424], [8.934, 8.699, 5.41], [2.129, 1.319, 15.758], [1.389, 1.098, 22.131], [5.485, 3.408, 14.675], [3.983, 2.848, 21.046], [9.069, 8.077, 18.137], [9.231, 6.348, 21.023], [5.051, 8.329, 16.62], [2.867, 4.597, 20.751], [5.145, 5.288, 14.12], [8.112, 4.599, 20.738], [2.691, 3.627, 17.289], [5.354, 2.852, 22.52], [7.796, 9.842, 22.556], [6.648, 1.096, 22.142], [9.519, 9.872, 18.853], [3.984, 6.35, 21.043], [7.436, 1.075, 13.212], [9.229, 9.848, 21.022], [2.54, 2.846, 22.567], [9.292, 6.196, 18.894], [3.245, 1.349, 17.044], [4.75, 3.887, 16.537], [6.648, 4.598, 22.14], [10.598, 2.848, 22.498], [1.393, 4.595, 22.133], [6.551, 2.7, 18.342], [7.589, 8.696, 17.124], [9.498, 4.009, 16.588], [5.393, 1.104, 20.561], [5.394, 8.098, 20.559], [7.797, 6.348, 22.554], [2.539, 6.348, 22.56], [4.106, 10.03, 18.953], [8.113, 8.097, 20.735], [10.64, 1.101, 20.541], [6.657, 7.712, 14.637], [4.048, 3.07, 18.872], [10.641, 8.102, 20.543], [1.518, 5.309, 17.449], [3.512, 6.418, 15.764], [6.65, 8.095, 22.138], [5.609, 6.538, 15.735], [7.796, 2.849, 22.556], [1.392, 8.099, 22.131], [4.278, 6.173, 18.836], [3.982, 9.851, 21.042], [5.352, 9.851, 22.514], [6.13, 0.542, 16.867], [2.538, 9.849, 22.564], [6.609, 9.469, 15.585], [6.638, 5.685, 17.179], [4.176, 8.108, 18.324], [2.362, 8.346, 17.67], [10.599, 6.349, 22.497], [5.353, 6.35, 22.519], [2.012, 2.928, 15.544], [1.56, 6.982, 16.412], [2.737, 0.314, 14.606], [5.684, 4.464, 18.426], [1.292, 2.862, 18.376], [3.091, 6.094, 13.789], [9.23, 2.849, 21.023], [10.267, 4.39, 18.343], [2.865, 1.1, 20.748], [10.641, 4.596, 20.545], [8.136, -0.001, 14.728], [2.868, 8.102, 20.75], [5.391, 4.603, 20.56], [9.226, 2.845, 18.969], [10.597, 9.854, 22.496], [8.112, 1.097, 20.745], [1.298, 6.56, 14.458], [5.041, 1.286, 18.274], [9.193, 5.437, 14.65], [2.625, 4.627, 12.578], [10.281, 7.769, 16.664], [7.242, 2.56, 14.836], [8.536, 1.784, 16.884], [5.462, 0.126, 13.996], [1.335, 0.235, 18.579], [10.508, 9.625, 12.84]]}, "run_times": ["melt and quench of 2 cells with the learned potential PET-MAD, 64 runs (152 atoms): 2,760 to 8,044 s each on 4 vCPUs (AMD EPYC).", "r²SCAN relaxation, 127 runs (152 atoms): 263 to 1,882 s each on 16 vCPUs (AMD EPYC, Intel Xeon).", "HSE06 single point, 4 runs (152 atoms): 665 to 1,235 s each on 16 vCPUs (AMD EPYC, Intel Xeon)."]}